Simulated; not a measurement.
{"formula": "Ge2O3", "space_group": "R-3", "property": "large polarons", "method": {"name": "r²SCAN+rVV10, by Fröhlich's model and Feynman's solution of it, from the band masses, the Born charges and the vibrations at Γ, with the response to a field in r²SCAN", "program": "dft", "known_error": "In our tests on six simple semiconductors and halides, the electrons' coupling lay within 20% of the value that follows from measurements in five (listed by Devreese, arXiv:cond-mat/0004497) and was half of it in CuCl (whose measured phonon we took from memory), and holes, edges of d or f bands and compounds of Pb, Bi or Po weren't tested."}, "notes": ["Masses are in electron masses, at the polar phonons' energy from each band edge, and α is the Fröhlich coupling. The model leaves out short-range forces, which can trap a carrier whatever its α.", "Here k is in the reciprocal vectors of the cell that is given.", "The remaining notes are on the crystal's structure and ground state.", "The gap in r²SCAN+rVV10 is typically 20 to 30% too narrow, by our tests."], "structure": {"cell": {"a": 4.837, "c": 19.571}, "sites": [["Ge", "6c", 0, 0, 0.1042], ["Ge", "6c", 0, 0, 0.3331], ["O", "18f", 0.0007, 0.3507, 0.053]], "relaxed_in": "r²SCAN+rVV10", "starting_structure": "a calculated one from the Open Quantum Materials Database"}, "values": {"electron_frohlich_coupling": 2.21, "electron_polaron_binding_meV": 173, "electron_polaron_mass_m_e": 1.9, "hole_frohlich_coupling": 1.66, "hole_polaron_binding_meV": 130, "hole_polaron_mass_m_e": 0.96, "mean_longitudinal_polar_phonon_meV": 76}, "ground_state": {"method": "r²SCAN+rVV10", "program": "dft", "energy_above_hull_meV_per_atom": 105, "magnetic_order": "none"}, "notes_on_the_results": {"notes": ["ε∞ is 4.06 and ε₀ is 10.0, and 1/ε∞ − 1/ε₀, as a mean over directions, is 0.145. The longitudinal polar modes that screen most lie between 46 and 90 meV.", "Electrons, at a point near k = (0.37, 0.22, 0.5): the conductivity mass is 1.2, and α uses ⟨√m⟩² = 1.3. Summed over the polar modes, α is 2.21, and with a mean phonon of 76 meV the length √(ħ/2mω) is 6.3 Å. The polaron is bound by 173 meV, and its mass is 1.9. With the band's anisotropy, the coupling is taken to add to the polaron's mass as α = 2.44 would in a round band. By direction and band, the masses run from about 0.69 to 2.1 or more, so one mass stands for them only roughly.", "Holes, at Γ: the conductivity mass is 0.70, and α uses ⟨√m⟩² = 0.71. Summed over the polar modes, α is 1.66, and with a mean phonon of 76 meV the length √(ħ/2mω) is 8.4 Å. The polaron is bound by 130 meV, and its mass is 0.96."]}, "run_times": {"this_property": ["r²SCAN+rVV10 finite-difference Γ-point phonons with their ground state (10 atoms, 81 k-points): 23 s on 16 vCPUs (AMD EPYC).", "r²SCAN DFPT permittivity and Born charges with their ground state (10 atoms, 81 k-points, further k-points of its own for the field's response): 8 s on 16 vCPUs (AMD EPYC).", "r²SCAN+rVV10 single point with band energies (10 atoms, 81 k-points, bands at 393 k-points): 11 s on 16 vCPUs (AMD EPYC).", "r²SCAN+rVV10 single point with band energies, 2 runs (10 atoms, 81 k-points): 8 s (bands at 1 k-point) and 13 s (bands at 77 k-points) on 4 vCPUs (AMD EPYC).", "Together these used 13 vCPU-minutes."]}}